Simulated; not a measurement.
{"formula": "Mg6FeVO8", "space_group": "Cmmm", "property": "band gap", "method": {"name": "HSE06, without phonons or spin–orbit coupling", "program": "dft", "known_error": "In our tests on 44 magnetic insulators of 3d metals, HSE06 missed the measured gap, mostly an edge of absorption, by 0.7 eV on average, and was usually too wide."}, "notes": ["Excitations within a partly filled d shell can absorb light far below this gap.", "The remaining notes are on the crystal's structure and ground state.", "r²SCAN+U can choose the wrong magnetic order, or give one to a crystal that really has none.", "With a U, an order of the d orbitals can distort a crystal far more than it really does."], "caution": "The crystal's structure or ground state is in some doubt; see the notes after the results.", "structure": {"cell": {"a": 5.977, "b": 6.002, "c": 8.529}, "sites": [["Mg", "2a", 0, 0, 0], ["Mg", "2d", 0, 0, 0.5], ["Mg", "8m", 0.25, 0.25, 0.2504], ["Fe", "2b", 0.5, 0, 0], ["V", "2c", 0.5, 0, 0.5], ["O", "4e", 0.25, 0.25, 0], ["O", "4f", 0.25, 0.25, 0.5], ["O", "4k", 0, 0, 0.2495], ["O", "4l", 0, 0.5, 0.2507]], "relaxed_in": "r²SCAN+U (U = 2.5 eV on Fe and 1 eV on V)", "starting_structure": "a calculated one from the Materials Project"}, "values": {"band_gap_eV": 2.55, "gap_type": null, "least_direct_gap_eV": null, "sizes_of_the_largest_moments_within_atomic_spheres_μB": {"Fe": 3.44, "V": 2.2}}, "ground_state": {"method": "r²SCAN+U", "program": "dft", "energy_above_hull_meV_per_atom": 64, "band_gap_eV": 1.85, "magnetic_order": "antiferromagnetic"}, "notes_on_the_results": {"notes": ["Whether the gap is direct is left open, since the calculated cell, of 32 atoms, is nearly 16 copies of a smaller one, whose bands it folds together.", "The remaining notes are on the crystal's structure and ground state.", "The crystal's structure is within 0.1 Å of space group P4/mmm.", "The crystal's relaxation began in space group P4/mmm with 16 atoms in the primitive cell, and didn't keep that symmetry.", "Another structure of this formula, one from the Materials Project in space group P4/mmm too but with its atoms arranged differently, lies 6 meV per atom below the crystal.", "The lowest calculated mixture of competing phases rests on the fitted energy of Fe, with which that metal's compounds are usually off by 0.1 eV for each of its atoms, and seldom by over 0.3. Alloys and other metal-rich compounds of Fe are left out in r²SCAN+U, and one of them might lower the mixture."]}, "run_times": {"this_property": ["HSE06 single point with band energies (32 atoms, 24 k-points, bands at 5 k-points, spin-polarised): 44 s on 16 vCPUs (AMD EPYC)."]}}